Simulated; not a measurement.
{"formula": "FeMoO4Cl", "space_group": "P4/nmm", "property": "magnetic ground state among collinear orders", "method": {"name": "r²SCAN+U+rVV10 (U = 2.5 eV on Fe and 2.7 eV on Mo)", "program": "dft", "known_error": "On oxides and halides with a U in our tests, it told rightly whether a magnet has a net moment or is an antiferromagnet in 158 of 184, missed measured ordered moments by 0.3 μB on average, and gave an order to 10 of 11 that really have none. Its competing phases and elements may have used any of our builds. Put on one zero, their energies agreed within 0.13 meV per atom in nine of ten, but about one magnetic run in fifty ended in another state."}, "notes": ["The moments are spins alone, and a site's is that within a sphere whose radius is about 0.4 of its atom's shortest bond.", "In our tests on oxides, the gap in r²SCAN with a U missed measured ones by 0.5 eV on average, and was about as often too wide as too narrow."], "caution": "Some of these results are doubtful; see the notes after them.", "values": {"magnetic_order": "antiferromagnetic", "kind_of_order_is_decided_in_this_method": true, "net_moment_μB_per_formula_unit": 0.0, "site_moments_μB": {"Fe": [3.93, -3.93], "O": [0.06, -0.06], "Cl": [0.09, -0.09]}, "list_of_orders": [{"order": "the ground state's order (spins opposed in all of the Fe–Fe pairs at 4.99 Å, half at 5.34 Å and all at 6.73 Å)", "energy_meV_per_magnetic_atom": -62}, {"order": "spins opposed in all of the Fe–Fe pairs at 4.99 Å, none at 5.34 Å and none at 6.73 Å", "energy_meV_per_magnetic_atom": -60}, {"order": "spins opposed in all of the Fe–Fe pairs at 4.99 Å, half at 5.34 Å and half at 6.73 Å", "energy_meV_per_magnetic_atom": -60}, {"order": "spins opposed in all of the Fe–Fe pairs at 4.99 Å, all at 5.34 Å and none at 6.73 Å", "energy_meV_per_magnetic_atom": -56}, {"order": "parallel spins", "energy_meV_per_magnetic_atom": 0}]}, "structure": {"origin_choice": 2, "cell": {"a": 6.734, "c": 4.986}, "sites": [["Fe", "2c", 0.25, 0.25, 0.2571], ["Mo", "2a", 0.75, 0.25, 0], ["O", "8i", 0.25, 0.5385, 0.2085], ["Cl", "2c", 0.25, 0.25, 0.715]], "relaxed_in": "r²SCAN+U+rVV10 (U = 2.5 eV on Fe and 2.7 eV on Mo)", "starting_structure": "a measured one from the Crystallography Open Database"}, "measured": ["The measured magnetic order is antiferromagnetic (Torardi et al., Journal of Solid State Chemistry, 1984).", "A real order can be non-collinear, or repeat over a longer distance than any of the few arrangements that are calculated."], "ground_state": {"method": "r²SCAN+U+rVV10", "program": "dft", "energy_above_hull_meV_per_atom": 11}, "notes_on_the_results": {"notes": ["By their coarse meshes of k-points, the list's energies can be several meV off.", "Spins are opposed in all of the Fe–Fe pairs at 4.99 Å and in half at 5.34 Å. The spins form (111) layers 1.8 Å apart, two up and two down. The pairs that Cl bridges at over 140° are Fe–Cl–Fe at 4.99 Å (180°), all opposed.", "This is the lowest state found from 16 collinear starts. The list's distances and energies, per Fe, are from rougher runs with fewer k-points, on one structure close to the final one. With the two compared states relaxed and with the full k-points, this state lies 38 meV per Fe below parallel spins. The list leaves out further states, from −7.0 up."]}}